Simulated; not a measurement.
{"formula": "Cs2CrI6", "space_group": "Fm-3m", "property": "orbital make-up of the electronic states", "method": {"name": "r²SCAN+U+rVV10 (U = 1 eV on Cr), with Löwdin's projections of the states", "program": "our DFT code", "known_error": "In our tests on eleven compounds of Cr to Ni, VASP's U, which acts on other orbitals than our DFT code's, gave the d states 1 to 9 points more of the valence edge, in one made the lowest empty state another band's, and moved the d states' centre up by up to 0.4 eV and the anion's p down by up to 0.6 in the five where those were compared, while another choice of orbitals often changes a share by 10 to 60% of itself."}, "notes": ["Our DFT code projects the states on free atoms' orbitals, made orthogonal by Löwdin's method, and our own script averages over energy, so counts and shares are approximate.", "A shell's centre is the mean energy of the middle 80% of its filled states, over all its element's atoms, and its marks are the means around their 10% and 90% points. Its count includes its share of the bonds, so a formally empty shell has one too.", "Energies are from the Fermi level, and states are counted down to −17 eV. A shell may have gaps between its marks, so its centre is a mean and needn't be a level. Weight in a distant band can pull a mark far out, and the centre too.", "The U lowers the filled states of the shell that it acts on and raises the empty ones, so these figures depend on its size.", "Densities of states are of both spins, and are converged to about 5%, except beside narrow peaks and in dips. Those at the Fermi level are averaged over about 0.1 eV, so beside a steep edge they take in its tail.", "The empty d shell of Cs isn't projected on, though those of Ca, Sr and Ba are. So the other atoms' figures take in part of that weight, and can read up to about a fifth higher than they would beside one of those three.", "The rest of the states lies in shells that aren't named, such as most elements' outer s, or in no orbital, as between the atoms. Most metals' empty p shells aren't projected on, so their neighbours' counts and shares take in part of that weight.", "These states are calculated without spin–orbit coupling, which would split Cs 5p and I 5p.", "The remaining notes are on the crystal's structure and ground state.", "r²SCAN+U+rVV10 can choose the wrong magnetic order, or give one to a crystal that really has none."], "caution": "The crystal's structure or ground state is in some doubt; see the notes after the results.", "values": {"filled_shells": {"Cs 5p": {"electrons_per_atom": 6.0, "centre_eV": -7.27, "lower_mark_eV": -7.3, "upper_mark_eV": -7.2}, "Cr 3d": {"electrons_per_atom": 4.7, "centre_eV": -2.05, "lower_mark_eV": -3.2, "upper_mark_eV": -0.8}, "I 5p": {"electrons_per_atom": 5.4, "centre_eV": -1.4, "lower_mark_eV": -2.9, "upper_mark_eV": -0.2}}, "states_at_the_fermi_level_per_eV_per_atom": 0.87, "mean_states_per_eV_per_atom_in_ranges_from_the_fermi_level": {"−1.5 to 0 eV": 1.51, "−0.3 to 0 eV": 1.71, "0 to 0.3 eV": 0.38, "0 to 1.5 eV": 0.075}, "shares_at_the_fermi_level_percent": {"I 5p": 99, "the rest": 1}, "states_at_the_fermi_level_per_eV_per_atom_of_its_element": {"Cr 3d": 0.032, "I 5p": 1.28}}, "structure": {"cell": {"a": 11.314}, "sites": [["Cs", "8c", 0.25, 0.25, 0.25], ["Cr", "4a", 0, 0, 0], ["I", "24e", 0.2423, 0, 0]], "relaxed_in": "r²SCAN+U+rVV10 (U = 1 eV on Cr)", "starting_structure": "a calculated one from the Alexandria database"}, "ground_state": {"method": "r²SCAN+U+rVV10", "program": "our DFT code", "energy_above_hull_meV_per_atom": 43, "magnetic_order": "antiferromagnetic"}, "notes_on_the_results": {"notes": ["Within 1.5 eV of the Fermi level the density of states, per eV and atom and averaged over about 0.1 eV, is highest (2.16) at −1.25 eV. It stays above half of that from −1.38 to −0.03 eV. Unaveraged, it is under 0.002, as in a gap or a very light band, from about +0.23 to +1.53 eV.", "The remaining notes are on the crystal's structure and ground state.", "The electrons with a U may settle in several states, and this is the lowest that a search found in this cell.", "The crystal comes out as a metal with its U, which suits insulators: a U favours moments, and an order of charges or orbitals that would open a gap can be missed."]}, "run_times": {"this_property": ["Our DFT code, r²SCAN+U+rVV10 single point with density of states (18 atoms, 100 k-points, 384-point k-mesh for the density of states, spin-polarised): 55 s on 16 vCPUs (AMD EPYC)."]}}